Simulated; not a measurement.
{"title": "Electromigration: the electrons' wind on dissolved V as it jumps into a vacancy of Cu", "method": "Plane-wave PAW DFT, at 570 eV with a Fermi–Dirac smearing of 0.1 eV and no spin–orbit coupling, in a cell of 64 sites at the cold lattice. r²SCAN relaxed this named jump's ends, from shaken starts, and its path, by a nudged elastic band of five images, and searched its start and top for lower electronic states. Other routes through the crystal weren't searched here. On a spline through that band, and with no further relaxation, 17 images (half of them by symmetry) gave self-consistent Hamiltonians on 5×5×5 k-points, which the program projected on s, p and d orbitals on 2×2×2. The highest energy is that of a parabola through the top three. The wind is from our own script, and not from that program. It sets each Hamiltonian into the infinite crystal, solves for the scattered waves at the Fermi level (broadened by 0.06 eV) to all orders, fills them as a current would with one relaxation time for all, in both spins, and sums their work on the atom and its yielding neighbours. Between images it interpolates the Hamiltonians by a cubic, and takes more points of that wherever the force peaks. PBEsol and RPBE take the same path, scaled to each one's own volume of the crystal, and start from the same spin state. In r²SCAN we ran the images again and followed the atom's d shell. A search for lower states, which alone had fewer k-points, gave a further start at the first image and the middle one. Wherever an orbital's filling changed by over 0.2 between two images, or the shell's moment by over 0.5 μB, each one's state started a run at the other, and images were added between them unless both states lasted. The lowest state found is taken at each place, to within 2 meV. Each state has its own cubic, and a switch runs along a straight line between two Hamiltonians. This is a jump in the bulk, whereas atoms in a thin line mostly move along its boundaries and faces.", "our tests": "From cells of 64 sites to ones of 108 or 125, r²SCAN's K changed by 1 to 11% for the own atoms of Al, Cu and Mo, by 9 µΩ·cm (over half of a value near zero) for Rh's, and by 40% for Ni in NiAl. From about 100 sites to twice as many, it changed by 7% for that jump and by 4% for one of Al in CuAl2. Twice as many images changed it by 2% or less for Mn in Cu and Nb in Al3Nb, by 3 and 12 µΩ·cm (17% and nearly all, of values near zero) for Ir in IrAl and Rh in RhSi, and by 6 to 48% for Co in Cu, Rh, Ir, W and Co2Si, whose electronic state seems to switch on the way. A band of 11 images changed it by at most 5% in five crooked jumps, and twice the broadening raised Mo's by 11%. On unrelaxed jumps in PBEsol, a rough second route through the program's own linear response gave the force at the top within about 15% in Cu and Al and 35% in Mo. The single relaxation time is untested, and matters most where electrons and holes nearly cancel.", "lab check": "This method missed its lab check. Against 14 firmly measured effective charges times resistivities, nearly all in noble or simple metals, the main method had the wrong sign in 1 (sodium, whose cold cell distorted), and erred by a factor of 1.7 on average, with a wrong sign counted as tenfold. Against 14 less certain ones it had the wrong sign in 4, and the factor was 3.3. In transition metals its sign was wrong in 3 of 4. Most measurements include the direct force, and laboratories differ severalfold. We found none for Ru, Mo, Rh, Ir, W or a compound.", "host": {"formula": "Cu", "structure": "fcc", "space group": "Fm-3m (225)", "a, b and c in r²SCAN, Å": [3.576, 3.576, 3.576]}, "jump": {"sites": "from the Cu site to another", "length, Å": 2.53, "in units of a, b and c": [0.0, 0.5, 0.5]}, "result": {"about": "K is the current's work over the whole jump, divided by the jump's length, the charge e and the current density. It's negative where the atom is pushed along the electrons' flow, towards the anode, and K over the metal's resistivity is the wind's part of this jump's effective charge Z*. The field's direct force isn't in it. An element's measured Z* combines all the jumps that carry it through the crystal, and a solute's also has the flow of vacancies around it.", "the wind's coefficient K, in µΩ·cm, for a current along the jump": {"r²SCAN": -394, "PBEsol": -555, "RPBE": -534}, "K with the Fermi level 0.05 eV lower and higher, in r²SCAN": [-391, -397], "direction": "As calculated, with the current along the jump, the wind pushes it along the electrons' flow in each method, and their range is 33% of their mean. This record's doubts may reach the sign too.", "the size of its mean force at 10 MA/cm², in r²SCAN, eV/µm": 0.39, "the highest energy over the start, with no current, eV": {"r²SCAN": 0.52, "PBEsol": 0.61, "RPBE": 0.54}, "rates": {"about": "The common logarithm of (kT/h) exp(−E/kT), per second, for this jump once the vacancy is there, with the highest energy as E. The prefactor is assumed, so it may be a power of ten or two off. In our tests, larger cells changed such barriers by up to 7%, or by up to about 2.5 powers of ten at 105 °C.", "105 °C": {"r²SCAN": 6.0, "PBEsol": 4.8, "RPBE": 5.7}, "400 °C": {"r²SCAN": 9.3, "PBEsol": 8.6, "RPBE": 9.1}}}, "along the path, in r²SCAN": {"the atom's progress along the jump at each image, Å": [0.1, 0.2, 0.32, 0.45, 0.6, 0.77, 0.94, 1.1, 1.26, 1.43, 1.59, 1.76, 1.93, 2.08, 2.21, 2.32, 2.43], "energy at each image, eV": [0.0, 0.0, 0.04, 0.12, 0.23, 0.37, 0.46, 0.51, 0.52, 0.51, 0.46, 0.37, 0.23, 0.12, 0.04, 0.0, 0.0], "K in each stretch between images, µΩ·cm": [-472, -483, -482, -446, -435, -493, -339, -314, -314, -339, -493, -435, -446, -482, -483, -472], "its nearest atoms in r²SCAN, Å": {"at the start": ["4 Cu at 2.50", "2 Cu at 2.53", "4 Cu at 2.57", "1 Cu at 2.61"], "at the top": ["4 Cu at 2.38", "4 Cu at 2.73"]}, "its moment at each image, μB": [2.1, 2.1, 2.2, 2.2, 2.2, 2.3, 2.3, 2.2, 2.2, 2.2, 2.3, 2.3, 2.2, 2.2, 2.2, 2.1, 2.1], "the whole defect's resistivity, µΩ·cm per at.%": {"by our script, with Ziman's formula, along the jump": {"at the start": 10.2, "at the middle image": 6.11}, "at the start, as a mean over directions": {"by that formula": 10.0, "by the program's own solver, in r²SCAN": 9.95}}}, "the states of the atom's d shell": {"our tests": "Our tests above were made without following the states. With that, about 30% more images changed r²SCAN's K by at most 2 µΩ·cm (4%) for Co in Cu, Rh, Ir and W. A state that no start or search reaches would still be missed.", "r²SCAN": {"self-consistent runs": 17, "switches in the path's first half": [{"the atom's progress, Å": 0.8, "made": "across a short stretch, at one end of which we found both states", "largest change in one orbital's filling (or 0.4 of that in the moment, if more)": 0.27, "its share of K, with its mirror image's, µΩ·cm": -17}]}}, "doubts": ["Some of these results are doubtful; see the notes after them."], "series": ["The electrons' wind on dissolved V in conductors for wiring", "The electrons' wind on atoms that jump 2.53 Å into a vacancy of Cu"], "structures, in r²SCAN": {"crystal": {"primitive vectors, Å": [[0.0, 1.7879, 1.7879], [1.7879, 0.0, 1.7879], [1.7879, 1.7879, 0.0]], "atoms, Å": ["Cu 0 0 0"], "supercell, in primitive vectors": [[4, 0, 0], [0, 4, 0], [0, 0, 4]]}, "the jump's two sites, Å": [[0.0, 0.0, 0.0], [0.0, 1.7879, 1.7879]], "the atom and its nearest at the start, from its first site": ["V 0 0.071 0.07", "Cu 1.808 1.8 0.017", "Cu 1.808 0.016 1.801", "Cu -1.808 1.802 0.017", "Cu -1.809 0.017 1.802", "Cu 0 1.802 -1.774", "Cu -0.001 -1.774 1.803", "Cu -1.784 0.005 -1.782", "Cu 1.784 0.004 -1.782", "Cu 1.783 -1.783 0.005", "Cu -1.784 -1.782 0.005", "Cu 0 -1.776 -1.776", "Cu 0 0.031 3.536", "Cu 0 3.537 0.029", "Cu 3.582 0 0.001", "Cu -3.582 0.002 0.001", "Cu 0 0.006 -3.572", "Cu 0 -3.573 0.007"], "the atom and its nearest at the top, from its first site": ["V 0 0.894 0.894", "Cu 1.975 1.831 -0.043", "Cu 1.974 -0.043 1.832", "Cu -1.975 -0.043 1.831", "Cu -1.974 1.831 -0.045", "Cu 0.001 1.753 -1.696", "Cu -0.001 0.035 3.484", "Cu 0.001 -1.698 1.757", "Cu -0.001 3.486 0.031", "Cu -1.753 -1.722 0.022", "Cu 1.753 3.51 1.766", "Cu 1.753 1.767 3.51", "Cu -1.753 0.021 -1.722", "Cu -1.754 1.767 3.51", "Cu -1.754 3.51 1.766", "Cu 1.754 0.021 -1.722", "Cu 1.754 -1.722 0.022", "Cu -0.001 3.542 3.542", "Cu 0 -1.754 -1.754"]}, "notes_on_the_results": {"doubts": ["The band itself, on fewer k-points, had its top at 0.67 eV.", "In r²SCAN the atom's d shell abruptly changes its filling, so K is rough. The straight line between two Hamiltonians is an assumption, and these runs can't say whether a real atom has such states. ", "The functionals differ widely here. A magnetic defect's scattering depends on how near each puts its spin-split levels to the Fermi level, so the first one's value is no surer than the others'.", "The search found moments, which the wind's runs have, but the path was relaxed without them."]}, "run_times": ["r²SCAN relaxation of the perfect crystal (1 atoms): 4 s on 8 vCPUs (AMD EPYC).", "r²SCAN relaxations and nudged elastic band in the DFT code (63 atoms): 2,518 s on 16 vCPUs (Intel Xeon).", "r²SCAN single points along a jump, with their models in local orbitals, in the DFT code (63 atoms): 3,988 s on 16 vCPUs (Intel Xeon).", "r²SCAN single points along a jump, with their models in local orbitals, in the DFT code (63 atoms): 767 s on one H100.", "PBEsol stresses of the perfect crystal, for its volume, in the DFT code (1 atoms): 5 s on 8 vCPUs (AMD EPYC).", "PBEsol single points along a jump, with their models in local orbitals, in the DFT code (63 atoms): 2,856 s on 16 vCPUs (Intel Xeon 6975P-C).", "RPBE stresses of the perfect crystal, for its volume, in the DFT code (1 atoms): 6 s on 8 vCPUs (AMD EPYC).", "RPBE single points along a jump, with their models in local orbitals, in the DFT code (63 atoms): 1,930 s on 16 vCPUs (AMD EPYC).", "r²SCAN residual resistivity in the DFT code (63 atoms): 1,000 s on 16 vCPUs (Intel Xeon Platinum 8488C)."]}